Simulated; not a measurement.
{"formula": "GdGaO3", "space_group": "Pnma", "property": "vacancy", "of": {"defect": "O vacancy", "site": ["O", "4c", 0.4716, 0.25, 0.5964], "charge": 0}, "method": {"name": "r²SCAN supercell, relaxed in a fixed cell", "program": "dft", "known_error": "In 25 pure metals the vacancy's energy was 0.3 eV from the measured one on average and up to 1.1 eV off, and O's in twelve oxides 0.8 eV and up to 1.9; no alloy or metallic compound was checked, and of magnetic compounds only two oxides, whose O vacancies were 0.3 and 0.9 eV too high."}, "notes": ["It is in an antiferromagnetic supercell of 80 atoms that repeats every 10.6 Å.", "In the compound the chemical potential of O is at most its element's, and wherever it is lower, the vacancy costs less by as much.", "Only the neutral defect was calculated, though in a crystal with a gap a charged one may cost less.", "An element's sites are numbered in the order in which the structure lists them.", "The remaining notes are on the crystal's structure and ground state.", "The gap in r²SCAN is typically 20 to 30% too narrow, by our tests.", "r²SCAN can choose the wrong magnetic order, or give one to a crystal that really has none."], "caution": "The crystal's structure or ground state is in some doubt; see the notes after the results.", "structure": {"cell": {"a": 5.539, "b": 7.614, "c": 5.322}, "sites": [["Gd", "4c", 0.0603, 0.25, 0.4847], ["Ga", "4a", 0, 0, 0], ["O", "4c", 0.4716, 0.25, 0.5964], ["O", "8d", 0.2009, 0.5502, 0.7003]], "relaxed_in": "r²SCAN", "starting_structure": "a calculated one from the Materials Project"}, "values": {"formation_energy_with_its_atom_put_in_its_element_eV": 5.76, "the_same_with_no_atom_moved_eV": 5.92, "element_as": "O₂ molecules", "change_of_net_moment_muB": 0.0}, "ground_state": {"method": "r²SCAN", "program": "dft", "energy_above_hull_meV_per_atom": 24, "magnetic_order": "antiferromagnetic"}, "notes_on_the_results": {"notes": ["Of the sites that DFT relaxed, the cheapest is O1.", "Relaxing moves the nearest atoms: 2 Ga by 0.15 Å inwards on average; 2 Gd by 0.03 Å outwards on average.", "The crystal's gap in r²SCAN is 4.65 eV, and the vacancy leaves 2.0 electrons in it, about 2.2 eV above the valence band.", "A learned potential (PET-OMat) gave DFT its first guesses, and found no other low minimum by pushing the atoms around this vacancy. Also relaxed: O2, 0.04 eV higher (its largest move is Ga's 0.29 Å and its highest filled level lies about 2.1 eV above the valence band).", "The remaining notes are on the crystal's structure and ground state.", "Learned potentials relaxed some other structures of this formula and put them higher, and DFT didn't calculate them, so one may still be lower."]}, "run_times": {"this_property": ["The learned potential PET-OMat, relaxations of a supercell with a vacancy (79 atoms, 2 defect positions): 42 s on 16 vCPUs (AMD EPYC).", "r²SCAN relaxation in a fixed cell, 3 runs (8 k-points, spin-polarised): from 60 s (80 atoms, 5 steps) to 3.5 min (79 atoms, 9 steps) on 16 vCPUs (AMD EPYC), summing to 6.3 min.", "r²SCAN single point, 2 runs (20 atoms, spin-polarised): 21 s (32 k-points) and 28 s (64 k-points) on 4 vCPUs (AMD EPYC).", "r²SCAN single point, 4 runs (79 atoms, spin-polarised): from 46 s (8 k-points) to 1.7 min (16 k-points) on 16 vCPUs (AMD EPYC), summing to 4.5 min.", "Together these used 3.1 vCPU-hours.", "Its runs, timed or not, include those on the perfect crystal, but not any shared ones behind its element's energy."]}}